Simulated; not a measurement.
{"formula": "C6H5NO4S", "space_group": "P2_1/c", "property": "electric field gradients and quadrupole couplings", "method": {"name": "r²SCAN+rVV10", "program": "dft", "known_error": "In our tests on 74 crystals, 83 quadrupole couplings of various elements lay typically 10% from the measured ones, and within 25% four times in five, though small ones can be far off."}, "notes": ["The gradients are for atoms at rest. Vzz is the tensor's principal value of largest size. A coupling is the size of eQVzz/h, for the isotope's tabulated quadrupole moment Q (Stone, IAEA, INDC(NDS)-0833, 2021). A site's number counts its element's sites in the structure's order.", "Our tests had no ²H, and no ¹⁴N in a molecule. Where water or a CH₃, NH₃ or NH₄ group turns, a measured coupling is an average, and can be far smaller.", "The remaining notes are on the crystal's structure and ground state.", "In a crystal of molecules, the gap in r²SCAN+rVV10 was typically 35 to 45% narrower than by G₀W₀ in our tests."], "caution": "Some of these results are doubtful; see the notes after them.", "structure": {"cell": {"a": 4.637, "b": 5.701, "c": 26.866, "beta": 94.94}, "sites": [["C", "4e", 0.0484, 0.1604, 0.3713], ["C", "4e", 0.1444, 0.02, 0.6183], ["C", "4e", 0.1526, 0.1398, 0.325], ["C", "4e", 0.1559, 0.2536, 0.0392], ["C", "4e", 0.1801, 0.1723, 0.6586], ["C", "4e", 0.2808, 0.0447, 0.5703], ["H", "4e", 0.1096, 0.1971, 0.8966], ["H", "4e", 0.2068, 0.0686, 0.9818], ["H", "4e", 0.2513, 0.6157, 0.0481], ["H", "4e", 0.305, 0.2545, 0.3088], ["H", "4e", 0.514, 0.0745, 0.5762], ["O", "4e", 0.0613, 0.6461, 0.4508], ["O", "4e", 0.2982, 0.2084, 1.0001], ["O", "4e", 0.3744, 0.0231, 0.2042], ["O", "4e", 0.4773, 0.0597, 0.1269], ["N", "4e", 0.3532, 0.1258, 0.1633], ["S", "4e", 0.0156, 0.5957, 0.7924]], "relaxed_in": "r²SCAN+rVV10", "starting_structure": "a measured one from the Crystallography Open Database"}, "values": {"sites": {"C1": {"Vzz_1e21_V_per_m2": 2.15, "asymmetry": 0.28}, "C2": {"Vzz_1e21_V_per_m2": 2.57, "asymmetry": 0.4}, "C3": {"Vzz_1e21_V_per_m2": -3.11, "asymmetry": 0.5}, "C4": {"Vzz_1e21_V_per_m2": 4.06, "asymmetry": 0.75}, "C5": {"Vzz_1e21_V_per_m2": 2.59, "asymmetry": 0.19}, "C6": {"Vzz_1e21_V_per_m2": 1.18, "asymmetry": 0.93}, "H1": {"Vzz_1e21_V_per_m2": 2.88, "asymmetry": 0.06, "isotope": "2H", "quadrupole_coupling_size_MHz": 0.199, "highest_NQR_line_MHz": 0.152}, "H2": {"Vzz_1e21_V_per_m2": 2.33, "asymmetry": 0.15, "isotope": "2H", "quadrupole_coupling_size_MHz": 0.161, "highest_NQR_line_MHz": 0.127}, "H3": {"Vzz_1e21_V_per_m2": 2.72, "asymmetry": 0.05, "isotope": "2H", "quadrupole_coupling_size_MHz": 0.188, "highest_NQR_line_MHz": 0.143}, "H4": {"Vzz_1e21_V_per_m2": 2.73, "asymmetry": 0.05, "isotope": "2H", "quadrupole_coupling_size_MHz": 0.189, "highest_NQR_line_MHz": 0.144}, "H5": {"Vzz_1e21_V_per_m2": 2.67, "asymmetry": 0.05, "isotope": "2H", "quadrupole_coupling_size_MHz": 0.185, "highest_NQR_line_MHz": 0.141}, "O1": {"Vzz_1e21_V_per_m2": -13.4, "asymmetry": 0.29, "isotope": "17O", "quadrupole_coupling_size_MHz": 8.32, "highest_NQR_line_MHz": 2.45}, "O2": {"Vzz_1e21_V_per_m2": 12.4, "asymmetry": 0.2, "isotope": "17O", "quadrupole_coupling_size_MHz": 7.66, "highest_NQR_line_MHz": 2.28}, "O3": {"Vzz_1e21_V_per_m2": -20.7, "asymmetry": 0.89, "isotope": "17O", "quadrupole_coupling_size_MHz": 12.8, "highest_NQR_line_MHz": 3.45}, "O4": {"Vzz_1e21_V_per_m2": -21.6, "asymmetry": 0.81, "isotope": "17O", "quadrupole_coupling_size_MHz": 13.4, "highest_NQR_line_MHz": 3.65}, "N": {"Vzz_1e21_V_per_m2": -1.78, "asymmetry": 0.65, "Vzz_axis": "at 62° to its shortest bond (to O)", "isotope": "14N", "quadrupole_coupling_size_MHz": 0.881, "highest_NQR_line_MHz": 0.803}, "S": {"Vzz_1e21_V_per_m2": 16.4, "asymmetry": 0.41, "isotope": "33S", "quadrupole_coupling_size_MHz": 27.6, "highest_NQR_line_MHz": 14.2}}}, "ground_state": {"method": "r²SCAN+rVV10", "program": "dft", "energy_above_hull_meV_per_atom": 391, "magnetic_order": "none"}, "notes_on_the_results": {"notes": ["By Löwdin's projections, N's p orbital along the axis of Vzz holds 1.12 electrons, and the two across it 1.07 each on average. These counts move charge from anions to cations, so they compare only between sites with like neighbours, and to about 0.03 electron. In our tests an imbalance of under 0.2 electron followed the gradient poorly.", "Where the asymmetry is near 1, Vzz's sign and axis say little.", "The remaining notes are on the crystal's structure and ground state.", "Its volume ends 5% smaller than in the measured structure from which it began. The calculation leaves out thermal and zero-point expansion."]}, "run_times": {"this_property": ["r²SCAN+rVV10 single point with electric field gradients (68 atoms, 60 k-points): 24 s on 16 vCPUs (Intel Xeon).", "r²SCAN+rVV10 single point (68 atoms, 60 k-points): 41 s on 16 vCPUs (Intel Xeon).", "Together these used 17 vCPU-minutes."]}}